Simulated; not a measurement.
{"formula": "LiAg3TiSe4", "space_group": "P-43m", "property": "relaxed structure and formation energy", "method": {"name": "r²SCAN+rVV10", "program": "dft"}, "notes": ["A learned potential took the relaxation's first steps, and DFT finished it. No distortion of lower symmetry was looked for, except any that an order of spins or orbitals brings, so the crystal may be unstable against one.", "The hull is built from a list of measured and predicted phases of these elements, in the same method. Most of those were relaxed by a learned potential and then loosely by DFT, which in a few left the potential's cell as it was.", "In our tests the cohesive energies of 22 transition metals missed by 0.4 eV per atom on average, and a compound carries its elements' errors in proportion.", "The formation energy is relative to bcc Li, fcc Ag, ω-Ti (lower in r²SCAN+rVV10 than its usual form) and trigonal Se.", "Our list of phases has no other structure of this formula, so none was compared.", "r²SCAN+rVV10 puts Cu's and Ag's filled d levels too high, so such a compound's gap is typically 0.6 to 1.1 eV too narrow, and can close."], "values": {"formation_energy_eV_per_atom": -0.677, "energy_above_hull_meV_per_atom": 59, "cohesive_energy_eV_per_atom": 3.66, "band_gap_eV": 1.43, "gap_is_direct": false, "least_direct_gap_eV": 1.79, "density_g_per_cm3": 5.14, "volume_Å3_per_atom": 24.93, "magnetic_order": "none", "dimensions_of_bonding": 3, "is_polar": false, "nearest_neighbours_Å": {"Ti–Se": 2.48, "Ag–Se": 2.58, "Li–Se": 2.78}, "neighbours": {"Li": "4 Se at 2.78 Å [LiSe₄ tetrahedron]", "Ag": "4 Se at 2.58 Å and 2 Ti at 3.04 Å [AgSe₄ tetrahedron, angles 103 to 113°]", "Ti": "4 Se at 2.48 Å and 6 Ag at 3.04 Å [TiSe₄ tetrahedron]", "Se": "1 Ti at 2.48 Å, 3 Ag at 2.58 Å and 1 Li at 2.78 Å"}, "lowest_mixture_of_other_formulas": [{"formula": "Ag2Se", "space_group": "P2_12_12_1", "share_of_atoms": 0.5, "formation_energy_eV_per_atom": -0.125, "structure_is_from": "the Materials Project"}, {"formula": "Li2TiSe3", "space_group": "C2/m", "share_of_atoms": 0.333, "formation_energy_eV_per_atom": -1.367, "structure_is_from": "Alexandria"}, {"formula": "TiSe2", "space_group": "P-3m1", "share_of_atoms": 0.167, "formation_energy_eV_per_atom": -1.304, "structure_is_from": "the Materials Project"}], "energy_above_that_mixture_meV_per_atom": 59}, "structure": {"cell": {"a": 6.077}, "sites": [["Li", "1a", 0, 0, 0], ["Ag", "3c", 0, 0.5, 0.5], ["Ti", "1b", 0.5, 0.5, 0.5], ["Se", "4e", 0.2645, 0.2645, 0.2645]], "relaxed_in": "r²SCAN+rVV10", "before_relaxation": {"source": "a calculated one, made by putting other elements into a structure from the Materials Project or the Crystallography Open Database and relaxing it with the learned potential PET-OMat", "space_group": "P-43m", "cell": {"a": 6.18}, "sites": [["Li", "1a", 0, 0, 0], ["Ag", "3c", 0, 0.5, 0.5], ["Ti", "1b", 0.5, 0.5, 0.5], ["Se", "4e", 0.2675, 0.2675, 0.2675]]}}, "notes_on_the_results": {"notes": ["Through its 4 Se, Li shares corners with 12 Ag and 4 Ti. Through its 4 Se, Ag shares edges with 2 Ti, and corners with 4 Li and 8 Ag (Ag–Se–Ag 112°). Through its 4 Se, Ti shares edges with 6 Ag, and corners with 4 Li.", "No moments survive from a start with parallel spins.", "The band gap is indirect, from R to X. The least direct gap lies at a point near k = (0.5, 0.5, 0.31). Here k is in the reciprocal axes of the conventional cell."], "on_the_method": {"known_error": "On compounds with a large volume per atom in our tests, it missed measured formation enthalpies by 0.06 eV per atom and volumes by 1.7% on average. Its competing phases and elements may have used any of our builds. Put on one zero, their energies agreed within 0.13 meV per atom in nine of ten, but about one magnetic run in fifty ended in another state."}}, "run_times": {"relaxation_and_ground_state": ["The learned potential PET-MAD, first guess at the structure, which DFT may not use (9 atoms): 13 s on 4 vCPUs (AMD EPYC).", "r²SCAN+rVV10 single point, 2 runs (9 atoms): 12 s (256 k-points) and 18 s (54 k-points, spin-polarised) on 4 vCPUs (Intel Xeon).", "r²SCAN+rVV10 relaxation (9 atoms, 54 k-points, 5 steps): 14 s on 4 vCPUs (Intel Xeon).", "r²SCAN+rVV10 single point with band energies, 2 runs (9 atoms, 54 k-points): 10 s (bands at 13 k-points) and 11 s (bands at 19 k-points) on 4 vCPUs (Intel Xeon).", "Together these used 5.2 vCPU-minutes."]}}